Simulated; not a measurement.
{"material": "amorphous Zr₅₀Ti₄₀Ba₁₀ oxide", "nominal_atomic_percent": {"Ba": 3.45, "O": 65.52, "Ti": 13.79, "Zr": 17.24}, "how_its_cells_were_made": "The learned potential PET-MAD-S 1.6 cooled 6 melts of about 100 atoms (starting temperature 3700 to 4200 K) at 81 to 92 K/ps, with its pressure corrected to DFT's, to 45% of their starting temperature, and then to 300 K in a few ps. VASP, in r²SCAN+rVV10 without spin, then relaxed each glass's atoms and volume at 0 K. Springs kept the hot anions from pairing. So fast a quench leaves more disorder than a real glass has, and the composition may really crystallise or unmix.", "cell": "Number 3 of 6. One cell's values scatter about the glass's.", "atoms_in_the_cell": {"Ba": 3, "O": 65, "Ti": 14, "Zr": 17}, "structure": {"method": "A learned potential's quench, last relaxed in r²SCAN+rVV10 by our DFT code.", "cubic_cell_side_angstrom": 10.85, "positions_angstrom": {"Ba": [[10.04, 0.46, 5.86], [3.38, 4.08, 7.65], [8.83, 4.78, 4.29]], "O": [[2.5, 6.06, 9.14], [0.29, 7.39, 1.34], [3.88, 6.69, 5.1], [4.95, 0.93, 4.25], [10.45, 0.41, 0.42], [1.44, 8.92, 10.04], [9.21, 2.49, 9.11], [4.13, 3.98, 10.42], [0.42, 4.66, 3.04], [1.71, 2.05, 0.44], [2.87, 10.7, 6.75], [2.85, 1.54, 8.99], [10.26, 2.97, 0.79], [5.87, 0.12, 7.43], [5.24, 7.93, 7.24], [1.92, 2.65, 2.76], [5.18, 1.95, 1.35], [0.41, 0.43, 8.35], [5.4, 9.34, 5.15], [0.9, 7.1, 3.9], [1.3, 9.78, 1.64], [4.31, 1.9, 6.76], [1.46, 5.18, 0.63], [7.67, 0.99, 10.84], [4.17, 7.4, 0.04], [10.53, 9.33, 3.9], [8.69, 6.98, 3.08], [7.08, 4.29, 10.26], [1.61, 5.05, 5.76], [6.01, 6.7, 3.29], [2.29, 8.76, 5.09], [0.21, 6.25, 7.89], [2.04, 0.03, 3.76], [5.59, 5.02, 6.14], [7.47, 7.91, 8.35], [7.69, 9.1, 3.79], [5.8, 9.42, 2.22], [7.33, 7.15, 5.91], [8.49, 9.06, 0.98], [0.99, 3.69, 9.01], [2.72, 7.9, 2.35], [7.21, 2.58, 7.36], [6.9, 7.01, 0.56], [3.68, 3.4, 4.71], [5.37, 5.95, 8.87], [6.41, 3.37, 4.31], [9.95, 6.79, 5.62], [8.29, 10.56, 7.98], [7.11, 0.85, 2.51], [8.0, 3.29, 2.1], [3.67, 9.61, 9.02], [5.3, 1.19, 9.65], [9.78, 5.29, 10.02], [0.26, 8.69, 7.08], [6.39, 9.55, 10.14], [9.58, 8.25, 9.61], [8.86, 9.02, 6.12], [3.82, 10.77, 0.72], [8.21, 5.42, 7.75], [10.15, 1.2, 3.07], [1.4, 2.35, 5.35], [7.33, 0.41, 5.26], [2.93, 5.24, 3.14], [2.69, 7.85, 7.28], [5.46, 4.49, 2.06]], "Ti": [[6.29, 10.44, 3.84], [4.0, 8.28, 5.78], [1.92, 3.92, 4.33], [4.15, 0.46, 8.19], [8.56, 4.3, 9.23], [1.49, 8.95, 3.48], [0.89, 3.71, 1.5], [0.81, 5.42, 9.47], [7.1, 7.78, 2.43], [6.31, 2.89, 2.51], [1.52, 6.37, 2.32], [9.22, 8.17, 4.43], [7.67, 8.31, 10.28], [6.51, 6.19, 7.15]], "Zr": [[3.98, 7.44, 8.87], [4.8, 5.17, 4.06], [0.27, 1.87, 9.68], [5.52, 5.36, 0.07], [6.95, 9.31, 6.78], [1.61, 9.66, 8.12], [7.34, 1.14, 8.8], [1.03, 0.88, 2.17], [1.19, 6.98, 6.0], [3.05, 1.23, 5.15], [5.97, 0.05, 0.79], [9.38, 7.44, 7.58], [6.12, 1.97, 5.84], [3.73, 2.11, 10.77], [3.0, 9.0, 0.57], [8.89, 1.54, 1.51], [10.47, 9.01, 0.41]]}}, "density": {"method": "The volume that VASP's r²SCAN+rVV10 gave after the learned potential's quench.", "known_error": "It was 4% from the measured density (root mean square) in 45 oxide glasses and dense films.", "g_per_cm3": 4.78}, "thermal_conductivity": {"method": "Calculated by the harmonic theory of Allen and Feldman, in r²SCAN+rVV10 without spin, by our plane-wave PAW DFT code. That relaxed the cell's atoms again at its volume, to 0.003 eV/Å, and found its force constants by perturbation theory, at 500 eV and Γ. They were interpolated to 4×4×4 wavevectors, with the long-ranged forces of the Born charges. A mode's diffusivity sums its couplings to the others by the heat flux, and we gave that sum's delta function a Gaussian's standard deviation of 1.2 meV, which is four spacings of the lower half of the modes. The modes have Bose–Einstein statistics, and the structure is frozen at every temperature. Anharmonicity, the long free paths of sound waves, any electrons' heat and a film's interfaces are left out.", "known_error": "It usually reads low, and it failed its check on films. For about 55 bulk oxide glasses at room temperature, it gave a median 0.8 of the measured value, and 0.65 to 1.1 for eight in ten. About a quarter of those were measured as diffusivities, which we multiplied by our own heat capacities. For 19 oxide and nitride films the median was 0.8 too, but that range was 0.5 to 1.6, and it predicted the changes between one laboratory's films no better than assuming none. In–Zn and In–Ga–Zn oxides read 0.45 to 0.75, and no oxide of Hf or Zr could be checked. Other temperatures are nearly unchecked, and the cold values can be much lower still, as Si₃N₄'s was at 100 K.", "at_300_k_w_per_m_k": 0.943, "along_x_y_and_z_at_300_k_w_per_m_k": [0.947, 0.939, 0.943], "by_temperature_w_per_m_k": {"100 K": 0.445, "150 K": 0.634, "200 K": 0.772, "250 K": 0.872, "300 K": 0.943, "400 K": 1.03, "500 K": 1.08, "600 K": 1.11}}, "dielectric_response": {"method": "Perturbation theory in r²SCAN+rVV10 by our DFT code, on a shifted 2×2×2 mesh, with the ions' part from the harmonic modes at Γ. One soft mode can dominate that part in a cell.", "known_error": "These weren't themselves checked against measurements. In 356 oxide cells both constants were a median 2% above those of a method in VASP, whose static constant erred by about 25% against measured oxides. That one was 1.6 to 1.8 times too high for five of nine films with much La or Zr, and only 0.4 to 0.6 of the four highest measured constants, those of Nb₂O₅, SrTa₂O₆, LaLuO₃ and a bismuth borate.", "electronic_dielectric_constant": 4.68, "static_dielectric_constant": 22.7, "mean_born_charges_e": {"Ba": 2.86, "O": -2.55, "Ti": 4.84, "Zr": 5.26}}, "run_times": ["r²SCAN+rVV10 relaxation, perturbation theory with a field and Allen–Feldman sums in our DFT code (99 atoms): 517 s on 16 vCPUs (AMD EPYC)."]}